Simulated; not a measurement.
{"formula": "Ni2Si", "space_group": "Pnma", "property": "dilute substitutional solute", "of": {"solute": "Co"}, "method": {"name": "r²SCAN supercell, relaxed in a fixed cell and corrected for its strain", "program": "dft", "known_error": "In pure non-magnetic metals, plain r²SCAN missed 22 measured heats of solution by 0.13 eV on average and up to 0.5, 32 changes of volume by 0.6 Å³ and up to 3.8, with transition metals' the worst, and 18 bindings with a vacancy by 0.07 eV and up to 0.2, and all three heats at saturation were 0.3 to 0.7 eV too high; no compound was checked."}, "notes": ["One atom of Co took the place of one of Ni or Si in a supercell of 72 atoms that repeats every 9.3 Å, and the atoms were relaxed in the fixed cell. Each of three unlike sites was calculated.", "No site between the atoms was calculated. Each relaxation kept its starting symmetry, so a lower form with less would have been missed. Zero-point motion and the entropy of vibrations are left out.", "An element's sites are numbered in the order in which the structure lists them."], "structure": {"cell": {"a": 4.935, "b": 3.698, "c": 7.006}, "sites": [["Ni", "4c", 0.042, 0.25, 0.2058], ["Ni", "4c", 0.1707, 0.25, 0.56], ["Si", "4c", 0.2102, 0.25, 0.8857]], "relaxed_in": "r²SCAN", "starting_structure": "a measured one from the Crystallography Open Database"}, "values": {"replaces": "Ni", "site": ["Ni", "4c", 0.1707, 0.25, 0.56], "heat_of_solution_from_its_element_eV": -0.36, "chemical_potential_of_the_replaced_atom_for_that_heat_from_its_element_eV": -0.64, "heat_of_solution_at_saturation_eV": -0.04, "change_of_volume_Å3_per_solute_atom": -0.6}, "ground_state": {"method": "r²SCAN", "program": "dft", "energy_above_hull_meV_per_atom": 0, "magnetic_order": "none"}, "notes_on_the_results": {"notes": ["Its heat of solution on Ni2 is −0.36 eV, counted from ferromagnetic fcc Co (space group Fm-3m, lower in r²SCAN than its usual form), so dissolving it gives off heat. That is for the growth of the host that favours the solute most, with a chemical potential, counted from the element at 0 K, of −0.64 eV for Ni, in equilibrium with solid NiSi from the Materials Project. It would be −0.27 eV on Ni1 and 0.51 eV on Si, in the growth that favours each. At saturation the heat on Ni2 is −0.04 eV, with chemical potentials, counted from the elements at 0 K, of 0.00 eV for Co and −0.32 eV for Ni, in equilibrium with solid Co₃Si (structure by analogy) and solid CoSi from the Materials Project. With little or no cost even then, it may dissolve far beyond the dilute limit, or form a compound that isn't listed. r²SCAN puts the magnetic metal Co too low in energy beside many of its compounds, so a heat that is counted from it may be some tenths of an eV too high, above all where the solute loses its moment.", "Relaxing moves the nearest atoms: 5 Si by 0.04 Å inwards on average; 8 Ni by 0.01 Å outwards on average. By the cell's stress and the host's bulk modulus, each atom of Co would shrink the crystal by 0.6 Å³, or 6% of a mean atom's volume. The Co has next to no moment."]}, "run_times": {"this_property": ["Choice of a supercell: 2 s on 16 vCPUs (Intel Xeon).", "r²SCAN single point, 8 runs: from 42 s (12 atoms, 1,152 k-points) to 8.1 min (72 atoms, 192 k-points) on 16 vCPUs, summing to 25 min.", "r²SCAN single point (72 atoms, 192 k-points, spin-polarised): 9.1 min on 32 vCPUs (AMD EPYC).", "r²SCAN relaxation in a fixed cell, 7 runs (72 atoms, 24 k-points): from 79 s (5 steps) to 4.0 min (spin-polarised, 4 steps) on 16 vCPUs (AMD EPYC), summing to 15 min.", "Together these used 15 vCPU-hours.", "Its runs, timed or not, include those on the perfect crystal, but not any shared ones behind its elements' energies and its competing phases."]}}